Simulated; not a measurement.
{"formula": "CuNbO3", "space_group": "C2/m", "property": "vacancy", "of": {"defect": "O vacancy", "site": ["O", "4i", 0.3161, 0, 0.9803], "charge": 0}, "method": {"name": "r²SCAN supercell, relaxed in a fixed cell", "program": "dft", "known_error": "In 25 pure metals the vacancy's energy was 0.3 eV from the measured one on average and up to 1.1 eV off, and O's in twelve oxides 0.8 eV and up to 1.9; no alloy or metallic compound was checked, and of magnetic compounds only two oxides, whose O vacancies were 0.3 and 0.9 eV too high."}, "notes": ["It is in a supercell of 80 atoms that repeats every 10.9 Å.", "In the compound the chemical potential of O is at most its element's, and wherever it is lower, the vacancy costs less by as much.", "Only the neutral defect was calculated, though in a crystal with a gap a charged one may cost less.", "An element's sites are numbered in the order in which the structure lists them.", "The remaining notes are on the crystal's structure and ground state.", "r²SCAN binds monovalent Cu in oxides too weakly against divalent Cu and the metal, by about 0.1 eV for each Cu atom in our test against measurement. So it makes Cu₂O unstable against CuO and Cu, though the real one is stable.", "r²SCAN puts Cu's and Ag's filled d levels too high, so such a compound's gap is typically 0.8 to 1.5 eV too narrow, and can close."], "structure": {"cell": {"a": 9.545, "b": 8.549, "c": 6.746, "beta": 90.47}, "sites": [["Cu", "4g", 0, 0.1536, 0], ["Cu", "4i", 0.2184, 0, 0.2057], ["Nb", "4h", 0, 0.2015, 0.5], ["Nb", "4i", 0.2519, 0, 0.7297], ["O", "4i", 0.1287, 0, 0.4435], ["O", "4i", 0.3161, 0, 0.9803], ["O", "8j", 0.0956, 0.1636, 0.761], ["O", "8j", 0.131, 0.3381, 0.3913]], "relaxed_in": "r²SCAN", "starting_structure": "a measured one from the Crystallography Open Database"}, "values": {"formation_energy_with_its_atom_put_in_its_element_eV": 4.86, "the_same_with_no_atom_moved_eV": 5.97, "element_as": "O₂ molecules", "change_of_net_moment_muB": 0.0}, "ground_state": {"method": "r²SCAN", "program": "dft", "energy_above_hull_meV_per_atom": 32, "magnetic_order": "none"}, "notes_on_the_results": {"notes": ["Of the sites that DFT relaxed, the cheapest is O2.", "Relaxing moves the nearest atoms: 1 Cu by 0.28 Å inwards; 1 Nb by 0.23 Å inwards. The only distance that shortens by 0.4 Å or more, to under 3.6 Å, is Cu–Nb, from 3.23 to 2.54 Å.", "The crystal's gap in r²SCAN is 1.23 eV, and the vacancy leaves no level deep in it, and no free electrons or holes. Its filled levels lie up to about 0.2 eV above the valence band, so any electrons that it frees lie there or lower.", "A learned potential (PET-OMat) gave DFT its first guesses, and found no other low minimum by pushing the atoms around this vacancy. From the undistorted crystal, DFT reached the same energy. Also relaxed: O1, 0.17 eV higher (its largest move is Cu's 0.58 Å and its shortest new contact is Cu–Nb at 2.84 Å); O3, 0.24 eV higher (its largest move is Cu's 0.52 Å and its shortest new contact is Cu–Nb at 2.81 Å); O4 from its first guess, 1.10 eV higher (its largest move is Nb's 0.36 Å and its highest filled level lies about 1.2 eV above the valence band); O4 from the undistorted crystal, 1.23 eV higher."]}, "run_times": {"this_property": ["The learned potential PET-OMat, relaxations of a supercell with a vacancy (79 atoms, 4 defect positions): 3.6 min on 16 vCPUs (Intel Xeon).", "r²SCAN relaxation in a fixed cell, 11 runs (9 k-points): from 45 s (80 atoms, 6 steps) to 4.4 min (79 atoms, spin-polarised, 6 steps) on 16 vCPUs (AMD EPYC), summing to 19 min.", "r²SCAN single point, 25 runs: from 27 s (79 atoms, 9 k-points) to 2.8 min (79 atoms, 9 k-points, spin-polarised) on 16 vCPUs (AMD EPYC), summing to 27 min.", "r²SCAN single point, 2 runs (20 atoms): 10 s (64 k-points) and 11 s (36 k-points) on 4 vCPUs (AMD EPYC).", "Together these used 13 vCPU-hours.", "Its runs, timed or not, include those on the perfect crystal, but not any shared ones behind its element's energy."]}}